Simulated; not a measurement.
{"material": "amorphous Si₆₀C₄₀ at 2.417 g/cm³", "family": "covalent amorphous films", "design": {"base": "Si", "second": "C", "second_percent": 40, "third": null, "third_percent": 0, "fourth": null, "fourth_percent": 0, "packing": 96}, "nominal_atomic_percent": {"C": 40.0, "Si": 60.0}, "method": "One cell of this glass, which learned potentials quenched from the melt and DFT then relaxed. One cell's values scatter about the glass's. Springs hindered gas molecules from forming while it was hot, and where there is Si they also hinder any O from bonding to C or H. The density is an input. So fast a quench leaves far more dangling bonds than a real film has, and the composition may really crystallise or unmix. VASP then calculated the cells in r²SCAN+rVV10 at one k-point, without spin. A cell counts as relaxed if no force is over 0.15 eV/Å. A learned potential proposes how the ions follow a strain or a field, and directions in which it slides are pinned. That can leave one cell's modulus a fifth too high. The moduli are Voigt's averages, an upper bound. Neighbours are counted within 0.4 Å of the sum of their covalent radii but not across four-membered rings, and their means are over the atoms other than hydrogen. The mean bond length averages each kind of bond's median, and leaves out bonds to hydrogen. The formation energy is from the elements' crystals and molecules, whose runs had their own cutoff and k-meshes, with no correction. The electrons' responses are plain r²SCAN's. The spectrum is of independent electrons on a finer mesh, with the empty bands raised by HSE06's shift. The index is at 633 nm, from ε∞ in a finite field, with that spectrum's dispersion. A defect's absorption can pull a cell's index below √ε∞.", "check_against_measurements": {"summary": "Against measurements on deposited films, at their measured densities, this method's mean error, and its root-mean-square error in a change, were: Young's modulus 15% high and 31% (9 cases, and 4 with no value); index 31% high and 76% (10 cases, and 7 with no value); dielectric constant κ 4% low and 23% (13 cases, and 1 with no value). Over amorphous materials of all sorts, they were 1% high and 2% for 50 bond lengths, and 1% high and 13% for 53 coordination numbers. The index did no better than predicting no change. No formation energy or thermal conductivity was compared.", "properties": {"Young's modulus": {"bar": "missed, with an error in a change of 31%, against a bar of 22% and 143% for predicting no change", "least_change_taken_as_resolved": "37%"}, "dielectric constant κ": {"bar": "missed, with an error in a change of 23%, against a bar of 15% and 40% for predicting no change", "least_change_taken_as_resolved": "27%"}, "mean bond length": {"bar": "missed, with an error in a change of 2.7% among films, against a bar of 2% and 22% for predicting no change", "least_change_taken_as_resolved": "4%"}, "mean coordination number": {"bar": "missed, with an error in a change of 13% (15% among films), against a bar of 10% and 69% for predicting no change", "least_change_taken_as_resolved": "17%"}}, "failed": {"refractive index": "an error in a change of 76%, against a bar of 3.5% and 18% for predicting no change"}}, "atoms_in_the_cell": {"C": 40, "Si": 60}, "density_g_per_cm3": 2.417, "youngs_modulus_gpa": 167.757, "mean_coordination": 3.84, "mean_bond_length_angstrom": 2.023, "formation_energy_ev_per_atom": 0.291, "pressure_gpa": -8.122, "refractive_index": 3.259, "bulk_modulus_gpa": 77.262, "shear_modulus_gpa": 73.699, "electronic_dielectric_constant": 10.01, "hse06_gap_between_levels_at_gamma_ev": 1.037, "failures": ["It gave no ions' response. The learned potential, which proposes the ions' moves, kept sliding into other minima."], "structure_from_the_learned_potential": {"cubic_cell_side_angstrom": 11.416, "positions_angstrom": {"C": [[11.385, 7.315, 5.504], [2.933, 7.034, 6.272], [1.096, 3.501, 9.353], [8.253, 0.343, 11.36], [2.935, 6.569, 9.224], [10.047, 10.202, 9.862], [0.369, 5.888, 7.97], [9.674, 7.414, 9.517], [6.768, 2.743, 8.15], [4.955, 0.648, 6.557], [7.064, 3.957, 5.174], [9.924, 8.793, 1.064], [3.742, 1.828, 8.638], [7.148, 9.093, 10.809], [2.378, 1.04, 11.203], [7.916, 3.207, 0.41], [6.942, 9.963, 5.633], [9.499, 4.325, 9.375], [9.672, 5.599, 0.778], [7.321, 5.92, 10.339], [0.109, 6.856, 2.656], [9.275, 3.197, 6.481], [9.97, 4.797, 4.03], [9.032, 8.652, 4.149], [7.389, 11.113, 8.372], [6.426, 9.522, 2.653], [6.964, 8.292, 8.172], [0.987, 0.399, 8.728], [2.79, 4.28, 6.791], [0.727, 6.566, 11.194], [10.894, 2.229, 0.393], [1.096, 8.84, 8.046], [5.939, 7.336, 5.196], [4.204, 10.049, 9.124], [9.681, 9.256, 6.995], [5.55, 5.595, 7.688], [2.041, 9.441, 10.753], [9.747, 1.686, 8.929], [5.078, 11.077, 0.408], [8.689, 6.32, 6.671]], "Si": [[1.514, 10.584, 7.33], [6.661, 4.585, 3.367], [7.765, 7.581, 9.762], [6.147, 9.584, 0.9], [4.92, 1.133, 1.725], [9.713, 7.74, 2.662], [2.944, 2.401, 0.935], [6.332, 3.277, 1.295], [7.97, 2.216, 5.401], [8.536, 4.721, 10.963], [1.035, 4.159, 7.513], [4.5, 4.017, 11.331], [5.79, 5.597, 9.595], [10.319, 7.228, 11.287], [5.257, 10.61, 5.46], [8.853, 0.221, 9.518], [10.77, 2.981, 9.952], [4.149, 8.2, 5.308], [0.6, 3.224, 1.657], [7.122, 8.759, 4.264], [6.703, 1.055, 7.181], [1.277, 5.703, 9.602], [6.177, 9.711, 9.173], [2.631, 8.603, 9.162], [0.104, 5.552, 1.26], [2.735, 5.456, 5.165], [9.894, 5.917, 8.361], [9.886, 10.459, 3.958], [0.431, 10.68, 10.171], [6.759, 6.905, 6.921], [3.812, 0.042, 7.856], [4.974, 6.099, 4.096], [0.575, 0.62, 0.508], [9.021, 1.833, 0.904], [2.025, 7.847, 0.379], [10.472, 8.877, 8.635], [11.094, 2.793, 6.17], [8.876, 5.583, 2.581], [7.854, 9.7, 7.188], [10.761, 3.023, 3.79], [1.112, 7.353, 6.876], [10.959, 1.006, 7.675], [1.396, 8.254, 2.591], [3.667, 5.897, 7.577], [0.162, 6.01, 4.297], [2.068, 1.836, 9.483], [11.266, 10.023, 2.011], [8.847, 9.89, 11.346], [5.999, 3.924, 6.844], [8.675, 3.051, 8.258], [3.454, 10.783, 10.83], [3.96, 6.405, 10.81], [8.796, 4.749, 5.579], [5.786, 11.084, 3.306], [10.701, 10.628, 6.183], [9.694, 7.825, 5.79], [3.971, 2.774, 6.987], [5.408, 2.42, 9.527], [9.04, 1.299, 3.392], [6.419, 0.918, 11.184]]}}, "structure_relaxed_by_dft": {"cubic_cell_side_angstrom": 11.416, "positions_angstrom": {"C": [[11.381, 7.334, 5.502], [2.918, 7.012, 6.297], [1.109, 3.52, 9.353], [8.295, 0.34, 11.382], [2.912, 6.531, 9.225], [10.037, 10.204, 9.846], [0.359, 5.881, 7.977], [9.685, 7.418, 9.5], [6.771, 2.753, 8.169], [4.924, 0.691, 6.557], [7.043, 3.992, 5.176], [9.938, 8.775, 1.042], [3.746, 1.817, 8.663], [7.165, 9.115, 10.782], [2.37, 1.017, 11.2], [7.883, 3.156, 0.345], [6.938, 9.991, 5.611], [9.513, 4.326, 9.36], [9.693, 5.566, 0.754], [7.335, 5.945, 10.361], [0.11, 6.869, 2.647], [9.254, 3.212, 6.468], [9.972, 4.804, 4.025], [9.018, 8.65, 4.121], [7.384, 11.135, 8.361], [6.339, 9.48, 2.631], [6.961, 8.307, 8.157], [0.984, 0.407, 8.713], [2.794, 4.245, 6.781], [0.737, 6.58, 11.197], [10.913, 2.241, 0.395], [1.081, 8.843, 8.052], [5.876, 7.349, 5.188], [4.216, 10.023, 9.129], [9.672, 9.268, 6.978], [5.537, 5.595, 7.717], [2.031, 9.464, 10.744], [9.762, 1.697, 8.911], [5.137, 11.132, 0.35], [8.663, 6.339, 6.656]], "Si": [[1.516, 10.587, 7.304], [6.75, 4.522, 3.305], [7.789, 7.594, 9.753], [6.205, 9.649, 0.855], [4.896, 1.134, 1.709], [9.691, 7.729, 2.637], [2.944, 2.385, 0.928], [6.321, 3.289, 1.266], [7.967, 2.22, 5.401], [8.544, 4.718, 10.926], [1.026, 4.153, 7.506], [4.491, 4.002, 11.304], [5.788, 5.716, 9.626], [10.33, 7.223, 11.262], [5.255, 10.63, 5.506], [8.868, 0.232, 9.501], [10.779, 2.982, 9.938], [4.152, 8.26, 5.571], [0.615, 3.246, 1.669], [7.114, 8.78, 4.243], [6.705, 1.082, 7.186], [1.265, 5.671, 9.614], [6.191, 9.729, 9.156], [2.603, 8.59, 9.165], [0.114, 5.56, 1.248], [2.722, 5.428, 5.184], [9.896, 5.913, 8.362], [9.914, 10.456, 3.935], [0.42, 10.701, 10.149], [6.757, 6.902, 6.949], [3.793, 0.027, 7.876], [5.156, 5.81, 4.378], [0.571, 0.602, 0.517], [9.057, 1.837, 0.908], [1.951, 7.923, 0.425], [10.464, 8.886, 8.617], [11.089, 2.802, 6.172], [8.901, 5.562, 2.546], [7.854, 9.714, 7.173], [10.777, 3.028, 3.805], [1.069, 7.334, 6.904], [10.957, 0.998, 7.653], [1.491, 8.249, 2.689], [3.648, 5.852, 7.603], [0.104, 6.049, 4.282], [2.058, 1.835, 9.487], [11.336, 9.987, 1.989], [8.878, 9.893, 11.333], [5.977, 3.929, 6.876], [8.678, 3.056, 8.261], [3.468, 10.788, 10.808], [3.948, 6.406, 10.815], [8.793, 4.775, 5.581], [5.446, 10.911, 3.262], [10.726, 10.631, 6.166], [9.68, 7.829, 5.789], [3.992, 2.7, 6.973], [5.402, 2.428, 9.539], [9.084, 1.324, 3.391], [6.506, 1.009, 11.173]]}}, "run_times": ["melt and quenches on learned NEPs in LAMMPS, and an anneal on PET-MAD-S 1.6, 6 runs (100 atoms): 2,668 to 4,917 s each on 4 vCPUs (AMD EPYC, Intel Xeon).", "r²SCAN+rVV10 relaxation in VASP, 6 runs (100 atoms): 297 to 563 s each on 16 vCPUs (AMD EPYC, Intel Xeon).", "r²SCAN response to a field in VASP, with no result, 2 runs: 41 to 59 s each on 16 vCPUs (AMD EPYC, Intel Xeon).", "r²SCAN+rVV10 elastic constants in VASP, 6 runs (100 atoms): 615 to 1,050 s each on 16 vCPUs (AMD EPYC, Intel Xeon).", "HSE06 levels in VASP, 4 runs (100 atoms): 82 to 108 s each on 16 vCPUs (AMD EPYC, Intel Xeon).", "r²SCAN optical spectrum in VASP, 4 runs (100 atoms): 332 to 511 s each on 16 vCPUs (AMD EPYC, Intel Xeon).", "r²SCAN response to a field in VASP, 2 runs (100 atoms): 1,082 to 4,761 s each on 16 vCPUs (AMD EPYC).", "r²SCAN+rVV10 force constants in VASP, with no result: 464 s on 16 vCPUs (AMD EPYC).", "r²SCAN+rVV10 force constants in VASP (100 atoms): 578 s on 16 vCPUs (AMD EPYC)."]}